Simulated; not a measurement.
{"formula": "Ba2SeS", "space_group": "R-3m", "property": "large polarons", "method": {"name": "r²SCAN+rVV10, by Fröhlich's model and Feynman's solution of it, from the band masses, the Born charges and the vibrations at Γ, with the response to a field in r²SCAN", "program": "dft", "known_error": "In our tests on six simple semiconductors and halides, the electrons' coupling lay within 20% of the value that follows from measurements in five (listed by Devreese, arXiv:cond-mat/0004497) and was half of it in CuCl (whose measured phonon we took from memory), and holes, edges of d or f bands and compounds of Pb, Bi or Po weren't tested."}, "notes": ["Spin–orbit coupling is left out. Where an edge is made of the levels of Se, other than s levels, it can change that carrier's mass severalfold, and the other values change with the mass.", "Masses are in electron masses, at the polar phonons' energy from each band edge, and α is the Fröhlich coupling. The model leaves out short-range forces, which can trap a carrier whatever its α.", "Here k is in the reciprocal vectors of the cell that is given.", "The remaining notes are on the crystal's structure and ground state.", "The gap in r²SCAN+rVV10 is typically 20 to 30% too narrow, by our tests."], "values": {"electron_frohlich_coupling": 2.09, "electron_polaron_binding_meV": 57, "electron_polaron_mass_m_e": 0.67, "hole_frohlich_coupling": 2.8, "hole_polaron_binding_meV": 77, "hole_polaron_mass_m_e": 1.6, "mean_longitudinal_polar_phonon_meV": 27}, "structure": {"cell": {"a": 4.595, "c": 22.526}, "sites": [["Ba", "6c", 0, 0, 0.2473], ["Se", "3a", 0, 0, 0], ["S", "3b", 0, 0, 0.5]], "relaxed_in": "r²SCAN+rVV10", "starting_structure": "a calculated one from the Alexandria database"}, "ground_state": {"method": "r²SCAN+rVV10", "program": "dft", "energy_above_hull_meV_per_atom": 4, "magnetic_order": "none"}, "notes_on_the_results": {"notes": ["ε∞ is 4.61 and ε₀ is 12.3, and 1/ε∞ − 1/ε₀, as a mean over directions, is 0.135. The longitudinal polar modes that screen most lie between 20 and 29 meV.", "Electrons, at the zone-boundary point k = (0, 0.5, 1): the conductivity mass is 0.43, and α uses ⟨√m⟩² = 0.46. Summed over the polar modes, α is 2.09, and with a mean phonon of 27 meV the length √(ħ/2mω) is 17.6 Å. The polaron is bound by 57.3 meV, and its mass is 0.67. With the band's anisotropy, the coupling is taken to add to the polaron's mass as α = 2.33 would in a round band. By direction and band, the masses run from about 0.32 to 1.2 or more, so one mass stands for them only roughly.", "Holes, at Γ: the conductivity mass is 0.85, and α uses ⟨√m⟩² = 0.83, over 2 bands. Summed over the polar modes, α is 2.80, and with a mean phonon of 27 meV the length √(ħ/2mω) is 13.1 Å. The polaron is bound by 77.4 meV, and its mass is 1.6. The bands' mixing, which is left out, would make the polaron heavier. By direction and band, the masses run from about 0.32 to 2.0 or more, so one mass stands for them only roughly."]}, "run_times": {"this_property": ["r²SCAN+rVV10 finite-difference Γ-point phonons with their ground state (4 atoms, 108 k-points): 9 s on 16 vCPUs (AMD EPYC).", "r²SCAN DFPT permittivity and Born charges with their ground state (4 atoms, 108 k-points, further k-points of its own for the field's response): 26 s on 4 vCPUs (AMD EPYC).", "r²SCAN+rVV10 single point with band energies, 2 runs (4 atoms, 64 k-points): 10 s (bands at 56 k-points) and 12 s (bands at 98 k-points) on 4 vCPUs (AMD EPYC).", "Together these used 5.6 vCPU-minutes."]}}